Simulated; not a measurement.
{"formula": "Fe3SnN", "space_group": "Pm-3m", "property": "magnetocrystalline anisotropy and orbital moments", "method": {"name": "r²SCAN with spin–orbit coupling, by second variation with a local stand-in for r²SCAN's exchange–correlation kernel in the spins' response", "program": "dft", "known_error": "We haven't tested its orbital moments against measurements."}, "notes": ["Orbital moments are means over a site's atoms, within atomic spheres, in second variation, and positive where parallel to the atom's spin.", "The finest k-mesh has 686 points, with 46 empty bands and a smearing of 0.1 eV.", "The remaining notes are on the crystal's structure and ground state.", "r²SCAN can give a metal moments that are too large, or that the real one lacks, and can choose the wrong order."], "values": {"anisotropy_constant_MJ_per_m3": null, "spin_magnetisation_T": 1.26, "orbital_moments_μB": {"spins along a": {"Fe": 0.042, "Sn": -0.003, "N": 0.004}}}, "structure": {"cell": {"a": 3.914}, "sites": [["Fe", "3c", 0, 0.5, 0.5], ["Sn", "1a", 0, 0, 0], ["N", "1b", 0.5, 0.5, 0.5]], "relaxed_in": "r²SCAN", "starting_structure": "a calculated one from the Open Quantum Materials Database"}, "ground_state": {"method": "r²SCAN", "program": "dft", "energy_above_hull_meV_per_atom": 152, "magnetic_order": "ferromagnetic"}, "notes_on_the_results": {"notes": ["Spin–orbit coupling is added to the collinear state by second variation. In r²SCAN the spin moments within atomic spheres are Fe 2.12, Sn −0.11, N 0.06 μB.", "The crystal and its order are cubic, so to second order in the coupling no direction is favoured. The fourth-order constant that is left isn't calculated. In a metal it is usually some hundredths of a MJ/m³, but can be much more where an atom has a large orbital moment."]}, "run_times": {"this_property": ["r²SCAN single point with force-theorem magnetic anisotropy (5 atoms, 686 k-points, spin-polarised): 17 s on 4 vCPUs (AMD EPYC)."]}}